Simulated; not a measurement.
{"formula": "Pb2ZrTiO6", "space_group": "P4mm", "property": "infrared spectrum", "method": {"name": "r²SCAN, from the harmonic vibrations at Γ and the Born charges", "program": "dft", "known_error": "In our tests of r²SCAN on 200 measured infrared and Raman lines of 41 crystals, half of the frequencies were within 1.6% and nine in ten within 7%, soft ones worst, but no intensity was compared with a measurement."}, "notes": ["Only a few kinds of bond are examined in naming a mode's motion, so it may also stretch others.", "The lines are at their harmonic, transverse frequencies. Stability away from Γ wasn't calculated. Intensities are areas, averaged over directions and for a mole of the formula as it's written. A relative one has the largest as 100, and is null where symmetry forbids the line. Brackets give the direction of the field that is absorbed. Only the main shares of the kinetic energy are given.", "r²SCAN can greatly overstate the polar distortion of a salt of Pb or Bi, and the frequencies and the static permittivity may then be well off.", "The values leave out spin–orbit coupling.", "The remaining notes are on the crystal's structure and ground state.", "The gap in r²SCAN is typically 20 to 30% too narrow, by our tests.", "With spin–orbit coupling a gap in r²SCAN is usually too narrow, so it needn't be nearer the real one than the gap without."], "values": {"infrared_active_lines": 14, "strongest_line_cm-1": 221, "its_intensity_km_per_mol": 4676, "total_intensity_km_per_mol": 14188, "highest_polar_longitudinal_frequency_cm-1": 809, "lines": [{"frequency_cm-1": 44, "symmetry": "E (⊥ c)", "relative_intensity": 0, "raman_active": true, "kinetic_energy": "Pb 93%"}, {"frequency_cm-1": 52, "symmetry": "E (⊥ c)", "relative_intensity": 41, "raman_active": true, "kinetic_energy": "O 47%, Pb 34%"}, {"frequency_cm-1": 79, "symmetry": "B1", "relative_intensity": null, "raman_active": true, "kinetic_energy": "Pb 100%"}, {"frequency_cm-1": 84, "symmetry": "A2", "relative_intensity": null, "raman_active": false, "kinetic_energy": "O 100%", "motion": "turns TiO₅ groups"}, {"frequency_cm-1": 153, "symmetry": "A1 (∥ c)", "relative_intensity": 5, "raman_active": true, "kinetic_energy": "Pb 36%, Zr 33%, O 24%"}, {"frequency_cm-1": 193, "symmetry": "E (⊥ c)", "relative_intensity": 0, "raman_active": true, "kinetic_energy": "O 88%"}, {"frequency_cm-1": 194, "symmetry": "A1 (∥ c)", "relative_intensity": 9, "raman_active": true, "kinetic_energy": "Zr 43%, Ti 30%, O 27%"}, {"frequency_cm-1": 221, "symmetry": "E (⊥ c)", "relative_intensity": 100, "raman_active": true, "kinetic_energy": "Zr 44%, O 42%"}, {"frequency_cm-1": 248, "symmetry": "E (⊥ c)", "relative_intensity": 3, "raman_active": true, "kinetic_energy": "O 99%"}, {"frequency_cm-1": 279, "symmetry": "B2", "relative_intensity": null, "raman_active": true, "kinetic_energy": "O 100%", "motion": "bends TiO₅ groups"}, {"frequency_cm-1": 292, "symmetry": "E (⊥ c)", "relative_intensity": 0, "raman_active": true, "kinetic_energy": "O 93%", "motion": "bends TiO₅ groups"}, {"frequency_cm-1": 355, "symmetry": "A1 (∥ c)", "relative_intensity": 34, "raman_active": true, "kinetic_energy": "O 62%, Ti 34%", "motion": "bends TiO₅ groups"}, {"frequency_cm-1": 375, "symmetry": "E (⊥ c)", "relative_intensity": 9, "raman_active": true, "kinetic_energy": "Ti 62%, Zr 18%, O 16%"}, {"frequency_cm-1": 449, "symmetry": "B1", "relative_intensity": null, "raman_active": true, "kinetic_energy": "O 100%", "motion": "bends TiO₅ groups"}, {"frequency_cm-1": 505, "symmetry": "B2", "relative_intensity": null, "raman_active": true, "kinetic_energy": "O 100%", "motion": "stretches Ti–O antisymmetrically"}, {"frequency_cm-1": 521, "symmetry": "E (⊥ c)", "relative_intensity": 61, "raman_active": true, "kinetic_energy": "O 97%", "motion": "stretches Ti–O antisymmetrically"}, {"frequency_cm-1": 535, "symmetry": "A1 (∥ c)", "relative_intensity": 13, "raman_active": true, "kinetic_energy": "O 94%", "motion": "stretches Zr–O"}, {"frequency_cm-1": 712, "symmetry": "A1 (∥ c)", "relative_intensity": 26, "raman_active": true, "kinetic_energy": "O 79%, Ti 21%", "motion": "stretches Ti–O antisymmetrically"}, {"frequency_cm-1": 769, "symmetry": "A1 (∥ c)", "relative_intensity": 2, "raman_active": true, "kinetic_energy": "O 99%", "motion": "stretches Ti–O symmetrically"}]}, "structure": {"cell": {"a": 5.646, "c": 4.325}, "sites": [["Pb", "2c", 0.5, 0, 0], ["Zr", "1a", 0, 0, 0.4383], ["Ti", "1b", 0.5, 0.5, 0.4484], ["O", "1a", 0, 0, 0.8945], ["O", "1b", 0.5, 0.5, 0.8512], ["O", "4d", 0.2583, 0.2583, 0.3533]], "relaxed_in": "r²SCAN", "starting_structure": "a calculated one from the Materials Project"}, "ground_state": {"method": "r²SCAN", "program": "dft", "energy_above_hull_meV_per_atom": 21, "magnetic_order": "none"}, "notes_on_the_results": {"notes": ["By symmetry, the optical modes are 2B1 + 2B2, seen in Raman spectra alone; 6A1 + 8E, seen in both Raman and infrared spectra; and A2, seen in neither.", "The Born charges, as means over directions and each element's atoms, are 3.53 for Pb, 5.77 for Zr, 5.21 for Ti and −3.01 for O. A line's dipole needn't follow from the mean Born charges, since their principal values run from −4.54 to −1.86 for O.", "The remaining notes are on the crystal's structure and ground state.", "The crystal's relaxation began in space group P1 with 10 atoms in the primitive cell, and ended within 0.03 Å of the higher symmetry of space group P4mm."]}, "run_times": {"this_property": ["r²SCAN DFPT Γ-point phonons, permittivity and Born charges with their ground state (10 atoms, 64 k-points, further k-points of its own for the field's response): 40 s on 16 vCPUs (AMD EPYC).", "r²SCAN DFPT Γ-point phonons with their ground state (10 atoms, 250 k-points): 55 s on 16 vCPUs (AMD EPYC).", "Together these used 25 vCPU-minutes."]}}